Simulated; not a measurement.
{"formula": "GaAl2Sb3", "space_group": "Cc", "property": "phonon spectrum", "method": {"name": "harmonic phonons by finite displacements in r²SCAN+rVV10", "program": "The DFT code for the forces and phonopy 4.13 for the dynamical matrices, with our own scripts for the force constants, their interpolation and the sums", "known_error": "In our tests of r²SCAN on insulators without moments, the highest optical frequency at Γ, without any longitudinal shift, was typically 1.3% from the measured one (91 crystals) and the entropy at 298 K 1.2% (62), with nine in ten within about 6 and 4%, but one soft polar mode was 30% too low. Those tests had phonopy's usual interpolation, and not this one, which hasn't been tested against measurement. It's least sure for the softest sound waves, which it can make too stiff or too soft, and so for the displacements, above all in layers, chains or molecules."}, "notes": ["The force constants are from frozen waves at 6 distinct wavevectors, on a superlattice that is at least 15 Å across.", "The LO–TO splitting is from Born charges and ε∞ found by perturbation theory with r²SCAN.", "The optical frequencies at Γ are without the shift of the longitudinal modes.", "The sums over the modes are given whether or not the crystal survives to each temperature, and leave out anharmonicity and thermal expansion.", "An instability between the calculated wavevectors could be missed, as could a weak one to a uniform strain.", "The Debye temperature is that of a Debye spectrum with the same mean frequency, and can lie far from the usual one, which rests on the sound waves.", "Wavevectors q are in the reciprocal axes of the conventional cell. After ≡ comes the shortest equivalent one.", "The values leave out spin–orbit coupling.", "The remaining notes are on the crystal's structure and ground state.", "The gap in r²SCAN+rVV10 is typically 20 to 30% too narrow, by our tests.", "With spin–orbit coupling a gap in r²SCAN+rVV10 is usually too narrow, so it needn't be nearer the real one than the gap without."], "values": {"has_imaginary_modes": false, "highest_frequency_cm-1": 333, "optical_frequencies_at_gamma_cm-1": [48, 49, 64, 66, 74, 78, 92, 93, 98, 98, 139, 140, 142, 142, 154, 202, 203, 205, 208, 209, 213, 297, 300, 301, 303, 304, 307, 310, 312, 316, 317, 319, 324], "highest_longitudinal_frequency_at_gamma_cm-1": 329, "frequencies_at_zone_boundary_cm-1": {"q = (0, 0, 1/2)": [42, 42, 42, 42, 67, 67, 73, 73, 94, 94, 97, 97, 107, 107, 140, 140, 141, 141, 202, 202, 208, 208, 212, 212, 296, 296, 301, 301, 307, 307, 312, 312, 314, 314, 326, 326], "q = (1, 0, 0) ≡ (0, 1, 0)": [46, 49, 50, 50, 64, 64, 65, 68, 76, 79, 93, 93, 100, 102, 139, 140, 154, 158, 201, 204, 210, 210, 212, 214, 298, 299, 302, 307, 308, 308, 309, 311, 316, 316, 324, 333], "q = (1/2, 1/2, 1/2)": [48, 49, 54, 58, 62, 64, 67, 68, 73, 75, 82, 85, 114, 116, 131, 131, 154, 158, 206, 206, 209, 209, 212, 212, 298, 300, 300, 303, 307, 308, 310, 314, 315, 321, 326, 332], "q = (1/2, 1/2, 0)": [49, 55, 60, 62, 63, 66, 72, 79, 85, 88, 91, 93, 104, 108, 136, 138, 139, 139, 201, 204, 208, 209, 212, 214, 297, 301, 302, 302, 303, 307, 307, 309, 312, 316, 318, 326], "q = (1, 0, 1/2) ≡ (0, 1, 1/2)": [59, 59, 64, 64, 67, 67, 71, 71, 80, 80, 89, 89, 122, 122, 124, 124, 139, 139, 205, 205, 210, 210, 211, 211, 300, 300, 301, 301, 303, 303, 311, 311, 315, 315, 324, 324]}, "dispersion_cm-1": {"(ζ, 0, 0)": {"ζ = 0": [0, 0, 0, 48, 49, 65, 67, 74, 78, 92, 93, 98, 98, 139, 140, 142, 142, 154, 202, 203, 207, 208, 209, 213, 297, 300, 301, 303, 304, 307, 311, 312, 317, 319, 324, 329], "ζ = 1/2*": [42, 45, 62, 65, 65, 69, 72, 75, 77, 89, 96, 97, 105, 123, 124, 139, 140, 141, 200, 204, 208, 209, 212, 214, 298, 298, 300, 300, 307, 308, 310, 310, 312, 313, 321, 324], "ζ = 1": [46, 49, 50, 50, 64, 64, 65, 68, 76, 79, 93, 93, 100, 102, 139, 140, 154, 158, 201, 204, 210, 210, 212, 214, 298, 299, 302, 307, 308, 308, 309, 311, 316, 316, 324, 333]}, "(0, ζ, 0)": {"ζ = 0": [0, 0, 0, 48, 49, 65, 67, 74, 78, 92, 93, 98, 98, 139, 140, 142, 142, 154, 202, 203, 205, 208, 211, 213, 297, 300, 301, 303, 304, 307, 310, 312, 317, 319, 324, 328], "ζ = 1/2*": [26, 37, 55, 57, 59, 64, 65, 68, 73, 82, 87, 88, 90, 128, 141, 147, 148, 152, 202, 204, 208, 210, 212, 214, 298, 300, 301, 306, 307, 309, 311, 312, 315, 317, 323, 326], "ζ = 1": [46, 49, 50, 50, 64, 64, 65, 68, 76, 79, 93, 93, 100, 102, 139, 140, 154, 158, 201, 204, 210, 210, 212, 214, 298, 299, 302, 307, 308, 308, 309, 311, 316, 316, 324, 333]}, "(0, 0, ζ)": {"ζ = 0": [0, 0, 0, 48, 49, 65, 67, 75, 78, 92, 93, 98, 98, 139, 140, 142, 142, 154, 202, 203, 205, 208, 209, 215, 297, 300, 301, 303, 304, 307, 311, 312, 317, 319, 324, 329], "ζ = 1/4*": [25, 25, 48, 48, 57, 68, 68, 73, 75, 93, 93, 97, 98, 139, 140, 141, 141, 142, 202, 204, 206, 207, 210, 215, 296, 298, 299, 305, 307, 308, 309, 311, 315, 316, 324, 328], "ζ = 1/2": [42, 42, 42, 42, 67, 67, 73, 73, 94, 94, 97, 97, 107, 107, 140, 140, 141, 141, 202, 202, 208, 208, 212, 212, 296, 296, 301, 301, 307, 307, 312, 312, 314, 314, 326, 326]}}, "density_of_states": {"bin_width_cm-1": 20, "percent_of_modes": [0, 1, 9, 16, 9, 2, 6, 7, 0, 0, 17, 0, 0, 0, 6, 22, 6]}, "mean_frequency_cm-1": 183, "mean_frequency_by_element_cm-1": {"Ga": 163, "Al": 280, "Sb": 124}, "debye_temperature_of_the_mean_frequency_K": 350, "widest_gap_cm-1": 80, "branch_groups": [{"branches": 18, "range_cm-1": [0, 158], "kinetic_energy_percent": {"Sb": 80, "Ga": 11}}, {"branches": 6, "range_cm-1": [200, 216], "kinetic_energy_percent": {"Ga": 66, "Sb": 33}}, {"branches": 12, "range_cm-1": [296, 333], "kinetic_energy_percent": {"Al": 87, "Sb": 13}}], "zero_point_energy_meV_per_atom": 33.9, "vibrational_free_energy_meV_per_atom": {"50 K": 33, "100 K": 29, "200 K": 9, "298 K": -22, "600 K": -157, "1000 K": -396}, "vibrational_entropy_J_per_K_mol_atoms": {"50 K": 4.8, "100 K": 12.6, "200 K": 25.2, "298 K": 34.1, "600 K": 50.7, "1000 K": 63.3}, "isochoric_heat_capacity_J_per_K_mol_atoms": {"50 K": 8.0, "100 K": 14.8, "200 K": 21.0, "298 K": 23.0, "600 K": 24.4, "1000 K": 24.8}, "isochoric_specific_heat_at_298_K_J_per_g_K": 0.282, "mean_on_site_force_constant_N_per_m": {"Ga": 127, "Al": 134, "Sb": 150}, "rms_displacement_along_one_axis_at_298_K_Å": {"Ga": 0.105, "Al": 0.104, "Sb": 0.097}, "rms_displacement_along_one_axis_at_0_K_Å": {"Ga": 0.045, "Al": 0.054, "Sb": 0.039}, "rms_displacement_by_axis_at_298_K_Å": {"Ga": {"a": 0.106, "b": 0.105, "c": 0.105}, "Al": {"a": 0.104, "b": 0.104, "c": 0.104}, "Sb": {"a": 0.097, "b": 0.097, "c": 0.097}}}, "structure": {"cell": {"a": 7.518, "b": 13.024, "c": 7.519, "beta": 109.38}, "sites": [["Ga", "4a", 0, 0.0828, 0], ["Al", "4a", -0.0003, 0.2496, 0.5], ["Al", "4a", 0.0005, 0.4165, 1.0003], ["Sb", "4a", 0.1244, 0.0826, 0.3736], ["Sb", "4a", 0.1244, 0.2489, 0.8752], ["Sb", "4a", 0.1266, 0.4166, 0.3756]], "relaxed_in": "r²SCAN+rVV10", "starting_structure": "a calculated one from the Alexandria database"}, "ground_state": {"method": "r²SCAN+rVV10", "program": "dft", "energy_above_hull_meV_per_atom": 3, "magnetic_order": "none"}, "notes_on_the_results": {"notes": ["For the interpolation, each force constant, apart from the dipoles' part, which is summed by Ewald's method, is shared among its pair's periodic images, with weights that fall as the seventh power of their distance, and the shares are then adjusted to meet Born and Huang's conditions of rotational invariance and zero stress. That leaves the modes at the superlattice's own wavevectors as they were calculated.", "The zone's boundary is listed only where a wave doubles the cell. The softest mode there has 74% of its kinetic energy on Sb and 16% on Ga.", "The dispersion's lines are in the reciprocal axes of the conventional cell, and run from Γ up to the wave that doubles the primitive cell. A point with * is interpolated, which is least sure for the lowest branches, and can make a real mode imaginary, or an imaginary one real. At ζ = 0 the longitudinal modes have their shift for that direction."]}, "run_times": {"this_property": ["r²SCAN+rVV10 single point (12 atoms, 4×4×4 k-mesh): 24 s on 4 vCPUs (AMD EPYC).", "r²SCAN+rVV10 single point, 162 runs: from 7 s (12 atoms, 4×4×4 k-mesh) to 41 s (24 atoms, 32 k-points) on 16 vCPUs, summing to 54 min.", "r²SCAN DFPT permittivity and Born charges with their ground state (12 atoms, 4×4×4 k-mesh, 6×6×6 k-mesh for the density and further k-points of its own for the field's response): 4.2 min on 16 vCPUs (AMD EPYC).", "phonopy, phonon spectrum and thermal properties from given force constants (12 atoms): 4 s on 4 vCPUs (AMD EPYC).", "phonopy, phonon spectrum and thermal properties from given force constants (12 atoms): 23 s on 1 vCPU (Intel Xeon).", "phonopy, phonon density of states from given force constants (12 atoms): 9 s on 1 vCPU (Intel Xeon).", "phonopy, phonon dispersion from given force constants (12 atoms): 1 s on 1 vCPU (Intel Xeon).", "Together these used 15 vCPU-hours."]}}